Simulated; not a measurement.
{"formula": "C26H46Si2", "space_group": "P-1", "property": "Bader charges", "method": {"name": "r²SCAN+rVV10, with Bader's analysis of an all-electron density by linearised augmented plane waves (LAPW), on the structure that was relaxed by PAW", "program": "dft", "known_error": "We give no figure for the error by LAPW, which is used since the crystal has a C–C bond under 1.3 Å. How the electrons of a short C–C bond, triple or double, are divided between its two carbons is sensitive to the method and the basis, so those carbons' own charges are less sure than an element's mean."}, "notes": ["Sites are numbered by element in the order of the structure's list, and are given only where an element's atoms differ by 0.05 e or more.", "A Bader charge is not an oxidation state: in a salt it's usually smaller, and in an alloy it also counts how the atoms share the space.", "Our own script averages the atoms' charges, and gives any maximum of the density on a bond between two like atoms of a non-metal or metalloid to those atoms.", "The remaining notes are on the crystal's structure and ground state.", "In a crystal of molecules, the gap in r²SCAN+rVV10 was typically 35 to 45% narrower than by G₀W₀ in our tests."], "caution": "The crystal's structure or ground state is in some doubt; see the notes after the results.", "structure": {"cell": {"a": 6.231, "b": 10.085, "c": 10.513, "alpha": 77.36, "beta": 76.17, "gamma": 79.13}, "sites": [["Si", "2i", 0.2068, 0.2584, 0.4173], ["C", "2i", 0.0104, 0.7183, 0.4296], ["C", "2i", 0.0383, 0.4672, 0.9343], ["C", "2i", 0.0391, 0.437, 0.1774], ["C", "2i", 0.049, 0.7881, 0.9502], ["C", "2i", 0.0774, 0.66, 0.0564], ["C", "2i", 0.1098, 0.3689, 0.2734], ["C", "2i", 0.1861, 0.1317, 0.0435], ["C", "2i", 0.3099, 0.1065, 0.904], ["C", "2i", 0.297, 0.4371, 0.8989], ["C", "2i", 0.2557, 0.0758, 0.3931], ["C", "2i", 0.3988, 0.3548, 0.7867], ["C", "2i", 0.4807, 0.2025, 0.8305], ["C", "2i", 0.4729, 0.3046, 0.4351], ["H", "2i", 0.0259, 0.6157, 0.4069], ["H", "2i", 0.0326, 0.2069, 0.6563], ["H", "2i", 0.0235, 0.6894, 0.1544], ["H", "2i", 0.1157, 0.7647, 0.8504], ["H", "2i", 0.1733, 0.7329, 0.4408], ["H", "2i", 0.1889, 0.1089, 0.8425], ["H", "2i", 0.1704, 0.0328, 0.1109], ["H", "2i", 0.1558, 0.8564, 0.9641], ["H", "2i", 0.1103, 0.0467, 0.3709], ["H", "2i", 0.2829, 0.368, 0.7197], ["H", "2i", 0.2937, 0.0065, 0.4833], ["H", "2i", 0.2865, 0.1832, 0.0845], ["H", "2i", 0.2557, 0.6233, 0.0481], ["H", "2i", 0.4013, 0.0022, 0.9127], ["H", "2i", 0.3554, 0.3854, 0.9899], ["H", "2i", 0.359, 0.536, 0.8704], ["H", "2i", 0.4519, 0.4097, 0.4522], ["H", "2i", 0.3911, 0.7063, 0.6512], ["H", "2i", 0.3987, 0.8053, 0.1063], ["H", "2i", 0.3971, 0.0592, 0.3109], ["H", "2i", 0.5244, 0.236, 0.522], ["H", "2i", 0.4233, 0.8377, 0.2582], ["H", "2i", 0.4552, 0.5997, 0.2741]], "relaxed_in": "r²SCAN+rVV10", "starting_structure": "a measured one from the Crystallography Open Database"}, "values": {"mean_charges_e": {"Si": 2.98, "C": -0.22, "H": -0.01}, "charges_of_unlike_sites_e": {"C1": -0.75, "C2": 0.12, "C3": -0.59, "C4": 0.05, "C5": 0.04, "C6": -0.45, "C7": 0.05, "C8": 0.05, "C9": 0.04, "C10": -0.74, "C11": 0.05, "C12": 0.06, "C13": -0.75, "H1": 0.02, "H2": -0.01, "H3": -0.01, "H4": -0.01, "H5": 0.02, "H6": -0.03, "H7": -0.03, "H8": -0.02, "H9": 0.01, "H10": -0.01, "H11": 0.0, "H12": -0.02, "H13": -0.01, "H14": -0.02, "H15": -0.01, "H16": -0.01, "H17": 0.01, "H18": 0.01, "H19": -0.03, "H20": 0.01, "H21": 0.0, "H22": -0.03, "H23": -0.01}, "mean_basin_volumes_Å3": {"Si": 4.3, "C": 10.5, "H": 6.9}}, "ground_state": {"method": "r²SCAN+rVV10", "program": "dft", "energy_above_hull_meV_per_atom": 115, "magnetic_order": "none"}, "notes_on_the_results": {"notes": ["The basins leave out 4% of the cell, where the density is under 0.001 electrons per bohr³.", "The remaining notes are on the crystal's structure and ground state.", "The crystal's relaxation moved far from the starting structure.", "Its volume ends 11% smaller and its cell's b ends 8% shorter than in the measured structure from which it began. The calculation leaves out thermal and zero-point expansion."]}, "run_times": {"this_property": ["r²SCAN+rVV10 all-electron LAPW single point with Bader charges (74 atoms, 72 k-points): 17 min on 16 vCPUs (Intel Xeon)."]}}